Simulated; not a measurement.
{"formula": "Cs2NaEuBr6", "space_group": "Fm-3m", "property": "effective masses", "method": {"name": "r²SCAN+rVV10 without spin–orbit coupling or phonons, as the bare bands' conductivity masses, averaged over each edge's carriers at 300 K", "program": "The DFT code and BoltzTraP2 26.3.1"}, "notes": ["The distance to the next band is the least at one k-point, among the states within 0.1 eV of the edge.", "The masses are averaged over magnetic domains.", "Spin–orbit coupling on its heavy atoms can change the masses markedly.", "The moments are held in their order, which a real crystal may have lost at 300 K. Another order, even of nearly the same energy, can halve or double a heavy mass.", "The remaining notes are on the crystal's structure and ground state.", "r²SCAN puts Eu's filled 4f levels too high, which narrows the gap of a compound of divalent Eu or closes it, and its volume can be 5% too small. It also binds trivalent Eu too weakly, by about 0.6 eV for each Eu atom beyond its usual error, in our test against measurement.", "Beside the open 4f shell of trivalent Ce, Eu or Yb, the gap in r²SCAN+rVV10 usually opens at the 4f levels, and was 4 to 8 times too narrow in our tests on five oxides.", "r²SCAN+rVV10 can choose the wrong magnetic order, or give one to a crystal that really has none."], "caution": "Some of these results are doubtful; see the notes after them.", "structure": {"cell": {"a": 11.305}, "sites": [["Cs", "8c", 0.25, 0.25, 0.25], ["Na", "4a", 0, 0, 0], ["Eu", "4b", 0.5, 0.5, 0.5], ["Br", "24e", 0.2505, 0, 0]], "relaxed_in": "r²SCAN+rVV10", "starting_structure": "a calculated one from the Alexandria database"}, "values": {"electron_mass_mₑ": 21, "electron_density_of_states_mass_mₑ": 6.7, "effective_density_of_conduction_states_at_300_K_per_cm3": 4.4e+20, "distance_to_the_next_conduction_band_of_its_spin_eV": 4.15, "hole_mass_mₑ": 2.8, "hole_density_of_states_mass_mₑ": 7.6, "effective_density_of_valence_states_at_300_K_per_cm3": 5.3e+20, "distance_to_the_next_valence_band_of_its_spin_eV": 0.0}, "ground_state": {"method": "r²SCAN+rVV10", "program": "dft", "energy_above_hull_meV_per_atom": 0, "magnetic_order": "antiferromagnetic", "kind_of_order_is_decided_in_this_method": false}, "notes_on_the_results": {"notes": ["The gap of these bands, 0.29 eV, is well under HSE06's, 1.60, so their edges may be other states than the real ones, or have other shapes.", "The magnetic cell is twice as large as the crystal's primitive cell. That folds the bands, so the next band can be the same one, brought from another wavevector.", "The remaining notes are on the crystal's structure and ground state.", "Its Eu has a moment of about 6 μB, which marks it as trivalent, or nearly so. The real trivalent ion has no moment in its ground state, since its orbital moment, which is left out here, cancels its spin. r²SCAN+rVV10 also puts its one empty majority-spin 4f level at or just above the Fermi level, which closes any real gap or makes it far too narrow.", "The magnetic order is undecided, since the lowest states are too close to rank with confidence. The spins lie 7.9 Å or more apart and hardly couple, so they would be paramagnetic at all but the lowest temperatures.", "A distortion to a lower symmetry strains the crystal by up to 1.4%, which is averaged out in the structure that is given."], "on_the_method": {"known_error": "We have no test on magnets or on bands as narrow as its electrons', whose masses depend strongly on the functional, and whose real carriers often hop as small polarons."}}, "run_times": {"this_property": ["r²SCAN+rVV10 single point with band energies, 6 runs (20 atoms, 64 k-points, spin-polarised): from 24 s (bands at 16 k-points) to 2.0 min (bands at 110 k-points) on 16 vCPUs, summing to 7.3 min.", "BoltzTraP2, band interpolation and Boltzmann transport (20 atoms, 30 bands, 425 irreducible k-points): 12 s on 4 vCPUs (Intel Xeon).", "Together these used 2.0 vCPU-hours."]}}